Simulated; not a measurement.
{"formula": "La2FeSbO7", "space_group": "Imma", "property": "dielectric response", "method": {"name": "r²SCAN+U (U = 2.5 eV on Fe) finite displacements for the vibrations and the Born charges, by forces and Berry phases, and HSE06 perturbation theory for the electronic permittivity, at 0 K, in its magnetic order", "program": "dft", "known_error": "In our tests of this method on magnetic insulators in which HSE06 gave a value, most of them with a U, the electronic permittivity was typically 5% from the measured one (12 crystals, whose mean errors reached 10%), and the static one typically 7% (15, many measured at room temperature, whose mean errors reached 21%)."}, "notes": ["Perturbation theory here doesn't take r²SCAN with spin, so the electronic permittivity is HSE06's, on the same structure.", "The indices and the reflectance, at normal incidence, hold well below the gap and above the vibrations, and the polarisability is by Clausius and Mossotti's relation. A single permittivity is a mean over directions, and the single index and the reflectance follow from the mean electronic permittivity. The principal indices are listed lowest first, and the birefringence is their spread.", "Tensors have x along a and y in the plane of a and b, and a Born tensor is that of the atom at its site's listed position, with a row for each direction of the field. An element's sites are numbered in the structure's order.", "The listed frequencies are harmonic, at Γ and transverse, with each degenerate set given once. Stability away from Γ wasn't calculated.", "The values leave out spin–orbit coupling.", "The remaining notes are on the crystal's structure and ground state.", "In our tests on oxides, the gap in r²SCAN with a U missed measured ones by 0.5 eV on average, and was about as often too wide as too narrow.", "r²SCAN+U can choose the wrong magnetic order, or give one to a crystal that really has none."], "values": {"static_permittivity": 22.3, "electronic_permittivity": 4.37, "ionic_permittivity": 17.9, "refractive_index": 2.09, "principal_refractive_indices": [2.058, 2.074, 2.139], "birefringence": 0.081, "reflectance_below_the_gap": 0.125, "electronic_polarisability_Å3_per_formula_unit": 18.7, "static_permittivity_tensor": [[20.2, 0, 0], [0, 24.6, 0], [0, 0, 22.1]], "electronic_permittivity_tensor": [[4.58, 0, 0], [0, 4.24, 0], [0, 0, 4.3]], "born_charges_e": [{"site": "La1", "mean": 4.11, "tensor": [[3.83, 0, 0], [0, 4.37, 0.19], [0, 0.12, 4.14]]}, {"site": "La2", "mean": 4.14, "tensor": [[4.35, 0, 0.41], [0, 3.91, 0], [0.38, 0, 4.16]]}, {"site": "Fe", "mean": 4.01, "tensor": [[4.27, 0, -0.54], [0, 3.94, 0], [-0.44, 0, 3.81]]}, {"site": "Sb", "mean": 5.02, "tensor": [[5.15, 0, 0], [0, 4.88, -0.37], [0, -0.25, 5.03]]}, {"site": "O1", "mean": -2.83, "tensor": [[-2.93, 0, 0], [0, -2.73, 0], [0, 0, -2.83]]}, {"site": "O2", "mean": -2.4, "tensor": [[-1.87, 0, 0], [0, -3.16, 0], [0, 0, -2.17]]}, {"site": "O3", "mean": -2.68, "tensor": [[-3.5, 0, 0], [0, -2.11, 0], [0, 0, -2.43]]}, {"site": "O4", "mean": -2.34, "tensor": [[-2.33, -0.09, -0.34], [-0.13, -2.28, -0.31], [-0.38, -0.29, -2.43]]}], "infrared_active_frequencies_cm-1": [27, 75, 85, 103, 115, 118, 136, 145, 146, 156, 158, 199, 208, 218, 229, 243, 266, 278, 289, 300, 307, 309, 337, 357, 357, 376, 383, 391, 412, 438, 445, 565, 582, 597, 659], "permittivity_that_each_adds": [1.27, 0.05, 1.47, 1.29, 0.06, 0.27, 0.57, 0.62, 0.12, 0.92, 0.04, 0.19, 1.83, 0.38, 1.27, 0.09, 0.62, 0.26, 0.32, 0.78, 0.03, 2.25, 0.16, 0.01, 1.67, 0.18, 0.43, 0.07, 0.16, 0.07, 0.03, 0.2, 0.09, 0.13, 0.03], "other_optical_frequencies_cm-1": [61, 103, 167, 219, 225, 239, 263, 266, 273, 292, 302, 307, 319, 372, 392, 402, 412, 425, 485, 505, 513, 534, 545, 548, 625, 644, 681, 712], "highest_polar_longitudinal_frequency_cm-1": 691}, "structure": {"cell": {"a": 7.45, "b": 7.532, "c": 10.566}, "sites": [["La", "4a", 0, 0, 0], ["La", "4c", 0.25, 0.25, 0.25], ["Fe", "4d", 0.25, 0.25, 0.75], ["Sb", "4b", 0, 0, 0.5], ["O", "4e", 0, 0.25, 0.1262], ["O", "4e", 0, 0.25, 0.4282], ["O", "4e", 0, 0.25, 0.8298], ["O", "16j", 0.1957, 0.0422, 0.6241]], "relaxed_in": "r²SCAN+U (U = 2.5 eV on Fe)", "starting_structure": "a guess, made by putting other elements into another crystal's structure, and relaxing or resizing it with learned potentials"}, "ground_state": {"method": "r²SCAN+U", "program": "dft", "energy_above_hull_meV_per_atom": 18, "magnetic_order": "antiferromagnetic"}, "notes_on_the_results": {"notes": ["Of the 17.9 that the ions add to the mean permittivity, 2.25 comes from the vibration at 309 cm⁻¹ (kinetic energy 66% O, 18% Sb and 12% Fe), 1.83 from that at 208 cm⁻¹ (46% Fe, 40% O and 11% La) and 1.67 from that at 357 cm⁻¹ (63% O and 29% Sb). The lowest vibration that adds 0.1 or more is at 27 cm⁻¹ (97% La), and adds 1.27. The polar vibrations' mean frequency, weighted by what each adds and taken over inverse squares, is 88 cm⁻¹.", "The lowest optical vibration's kinetic energy is 97% La, and the highest one's 100% O.", "The structure's symmetry forbids piezoelectricity.", "For comparison, the crystal was relaxed again and calculated wholly in PBEsol, with a U of 3.5 eV on Fe. Its volume there is 1.1% smaller. Its gap on the k-mesh is then 1.85 eV. That gives a mean electronic permittivity of 5.33 and a static one of 24.3, with the lowest vibration at 28 cm⁻¹. That relaxation, and any run in PBEsol with phonons or Berry phases, count in this record's times, but not in its values."]}, "run_times": {"this_property": ["r²SCAN+U finite-difference Γ-point phonons with their ground state (22 atoms, 72 k-points, spin-polarised): 11 min on 16 vCPUs (AMD EPYC).", "r²SCAN+U single point with Berry-phase polarisation, 24 runs (22 atoms, 4×4×4 k-mesh, spin-polarised): 14 to 37 s each on 16 vCPUs (AMD EPYC), summing to 10 min.", "HSE06 single point (22 atoms, 16 k-points, spin-polarised): 36 s on 16 vCPUs (AMD EPYC).", "HSE06 DFPT permittivity and Born charges with their ground state (22 atoms, 16 k-points, further k-points of its own for the field's response, spin-polarised): 3.9 min on 32 vCPUs (AMD EPYC).", "PBEsol+U single point (22 atoms, 3×3×3 k-mesh, spin-polarised): 19 s on 4 vCPUs (AMD EPYC).", "PBEsol+U single point (22 atoms, 5×5×5 k-mesh, spin-polarised): 18 s on 16 vCPUs (AMD EPYC).", "PBEsol+U relaxation (22 atoms, 3×3×3 k-mesh, spin-polarised, 5 steps): 11 s on 16 vCPUs (AMD EPYC).", "PBEsol+U single point with band energies, 3 runs (22 atoms, 5×5×5 k-mesh, spin-polarised): from 19 s (bands at 15 k-points) to 27 s (bands at 79 k-points) on 16 vCPUs (AMD EPYC), summing to 67 s.", "PBEsol+U DFPT Γ-point phonons, permittivity and Born charges with their ground state (22 atoms, 72 k-points, further k-points of its own for the field's response, spin-polarised): 3.7 min on 16 vCPUs (AMD EPYC).", "Together these used 9.4 vCPU-hours."]}}